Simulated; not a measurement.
{"material": "ZrO2 with Sr on 3.12% of the cation sites and compensating vacancies on 1.56% of the O sites, as a (001) film at +2% biaxial strain", "series": ["Fluorite oxides with 1 Sr on cation sites and 1 anion vacancy, in a cell of 32 formula units, as a (001) film at +2% strain: the host changes", "ZrO2 with 1 Sr on cation sites and 1 anion vacancy, in a cell of 32 formula units, as a (001) film: the strain changes", "ZrO2 with 1 X on cation sites and 1 anion vacancy, in a cell of 32 formula units, as a (001) film at +2% strain: the element X changes", "ZrO2 with n Sr on cation sites and n anion vacancies, in a cell of 32 formula units, as a (001) film at +2% strain: the number n changes"], "method": "Plane-wave PAW DFT in our DFT code, with static nuclei, in a neutral periodic cell of 32 formula units, Zr31SrO63. Structures were searched with the learned potential PET-MAD, which also proposed the steps, and relaxed on r²SCAN+rVV10's forces at the k-point (¼, ¼, ¼). Values in r²SCAN, PBEsol and LDA are each relaxed again in that functional, on its own lattice, and HSE06's are single points on the r²SCAN+rVV10 structures. Energies, gaps and charges are taken on four k-points that include Γ, after a search for lower electronic states, which also tries spin in the main method, and in the others if the gap is narrow. A gap is between the last filled and the first empty level there, a defect's included. The smooth cutoff is centred at 570 eV, or 510 eV in HSE06. The film is a bulk cell with no surfaces, whose plane is held at this strain from the same composition's stress-free polar phase (positive is tensile). It can stretch and shear out of that plane. The polar phase's long axis is a, its polar and spacer layers alternate along b, and its polar axis is c. Space groups are those of the pure oxides. Each phase was tested for a plateau by relaxing its atoms further, towards 0.001 eV/Å, and then its cell if they moved, and any fall of over 0.5 meV per formula unit was kept. The cations are in one fixed quasi-random arrangement. Coordinations are Hoppe's effective ones, with their weighted bond lengths. PET-MAD tried each compensating vacancy or guest anion on each site in turn, separately in each stress-free phase. The search for the tetragonal phase leans against forms in which Hf and Zr lose their eighth bond, and of two searches for a sevenfold phase, one that keeps it whole is preferred to one that half collapses. Each rival phase is clamped to the same plane, in the lowest of the orientations that fit it best. The polar phase has the film's named orientation, and is listed again in its own lowest one, which is the fair match for its rivals. Lattices are in the first one's axes. The orientations that are tried follow the pure phase's shape and symmetry, so with dopants or vacancies an untried one can lie lower. The other methods keep the main one's orientations, which needn't be their lowest, as the functionals differ in how far they favour a denser one. A phase that wasn't found may last in an orientation that fits less well. Two cells' levels are lined up by the mean electrostatic potential at their O atoms. There is no vibrational, surface or interface energy.", "known_errors": ["The checks against measurements give mean differences, for r²SCAN+rVV10 unless another method is named. Our marks were set beforehand. A value's is in brackets, and changes between compositions or stresses have to be within 50% of their size, with 80% going the right way.", "The polar phase's lattice constants, against measured ones of HfO2 with Ce, Y or Zr and of ZrO2: 0.6% off on 16 values (mark 1%). This met our marks.", "The HSE06 gap, against a film of Hf0.5Zr0.5O2: 6% too high on 1 value (mark 10%). This met our marks.", "The tetragonal phase's energy over the monoclinic's at 0 K, against the heats of that change in hot HfO2 and ZrO2: 28% too high on 2 values (mark 30%); the change is 98% off. This missed our marks.", "Whether the dopants with which one lab found a high remanent polarisation (Y, La, Sr, Ba, Nd, Sm and Er) favour polar over monoclinic HfO2, at 6.25%, more than those with a low one (Al, Ga, In, Mg, Co and Ni): 42 of 42 pairs go the right way. This met our marks. The order within either group wasn't tested.", "Which way HfO2's phases move with more Y, Sr, Ba, Mg or Ce, against experiment: 5 of 6 go the right way. This met our marks. The wrong one is Mg's.", "Other dopants weren't checked, nor the effects of vacancies or strain.", "VASP's r²SCAN+rVV10 differs by 6% on 23 energies (of 36 meV per formula unit on average).", "In undoped crystals, on 33 energies (of 47 meV per formula unit on average), the differences from the RPA are 6% for r²SCAN+rVV10, 33% for r²SCAN, 13% for PBEsol, 35% for LDA and 50% for HSE06.", "A doped cell's stress-free phases are searched twice, the second time harder. So a lower form may remain.", "Another quasi-random arrangement of the dopants changed 84 energies between phases by 24% on average, and 28 meV per formula unit at most."], "energy_over_the_polar_phase_meV_per_formula_unit": {"monoclinic (P2₁/c)": {"r²SCAN+rVV10": -50.5, "r²SCAN": -66.5, "PBEsol": -68.1, "LDA": -56.5, "HSE06": -84.8, "methods_agree_on_the_sign": "yes"}, "antipolar orthorhombic (Pbca)": {"r²SCAN+rVV10": -24.9, "r²SCAN": -19.3, "PBEsol": -21.8, "LDA": -25.1, "HSE06": -16.7, "methods_agree_on_the_sign": "yes"}, "best-oriented polar": {"r²SCAN+rVV10": -14.5, "r²SCAN": -14.2, "PBEsol": -13.4, "LDA": -13.4, "HSE06": -15.0, "methods_agree_on_the_sign": "yes"}}, "lowest_of_these": {"r²SCAN+rVV10": "monoclinic", "r²SCAN": "monoclinic", "PBEsol": "monoclinic", "LDA": "monoclinic", "HSE06": "monoclinic"}, "changes": {"from": "ZrO2 with Sr on 3.12% of the cation sites and compensating vacancies on 1.56% of the O sites, as a (001) film at 0% biaxial strain", "the monoclinic (P2₁/c) phase's energy over that of the polar phase in the film's named orientation, in meV per formula unit": {"r²SCAN+rVV10": -32.3, "r²SCAN": -35.2, "PBEsol": -33.6, "LDA": -34.1, "HSE06": -43.6, "methods_agree_on_the_sign": "yes"}, "the antipolar orthorhombic (Pbca) phase's energy over that of the polar phase in the film's named orientation, in meV per formula unit": {"r²SCAN+rVV10": -12.9, "r²SCAN": -10.5, "PBEsol": -12.3, "LDA": -14.0, "HSE06": -10.4, "methods_agree_on_the_sign": "yes"}, "the best-oriented polar phase's energy over that of the polar phase in the film's named orientation, in meV per formula unit": {"r²SCAN+rVV10": -14.5, "r²SCAN": -14.2, "PBEsol": -13.4, "LDA": -13.4, "HSE06": -15.0, "methods_agree_on_the_sign": "yes"}, "the polar phase's gap, in eV": {"r²SCAN+rVV10": -0.08, "r²SCAN": -0.05, "PBEsol": -0.06, "LDA": -0.09, "HSE06": -0.08, "methods_agree_on_the_sign": "yes"}, "the polar phase's last filled and first empty levels, in eV": {"HSE06": [-0.02, -0.1]}}, "phases": {"polar orthorhombic (Pca2₁)": {"search": "PET-MAD relaxed 17 starts, of which 17 kept this phase, and r²SCAN+rVV10 refined 1.", "r²SCAN+rVV10": {"a_b_c_A": [5.387, 5.167, 5.047], "volume_per_cation_site_A3": 35.12, "by_element": {"Sr": {"coordination": 6.4, "bond_A": 2.464, "bader_charge_e": 1.6}, "Zr": {"coordination": 6.5, "bond_A": 2.153, "bader_charge_e": 2.69}, "O": {"coordination": 3.3, "bond_A": 2.155, "bader_charge_e": -1.35}}, "mean_anion_shifts_from_fluorite_A": {"tetragonal_along_a": 0.375, "polar_along_c": 0.255, "antipolar_along_c": 0.257}, "mean_stress_in_the_plane_GPa": 7.6, "rms_shift_from_the_pure_phase_A": 0.12}, "r²SCAN": {"a_b_c_A": [5.403, 5.179, 5.066], "angles_deg": [90.0, 89.8, 90.0]}, "PBEsol": {"a_b_c_A": [5.372, 5.157, 5.033]}, "LDA": {"a_b_c_A": [5.327, 5.122, 4.987]}, "gap_eV": {"r²SCAN+rVV10": 3.88, "r²SCAN": 3.95, "PBEsol": 3.46, "LDA": 3.4, "HSE06": 4.99}, "lowest_sites_found": [{"what": "anion vacancy", "bonded_sites": ["Sr", "Zr", "Zr"], "nearest_dopant_A": 2.1}]}, "monoclinic (P2₁/c)": {"search": "PET-MAD relaxed 22 starts, of which 22 kept this phase, and r²SCAN+rVV10 refined 2.", "r²SCAN+rVV10": {"a_b_c_A": [5.387, 5.167, 5.169], "angles_deg": [90.2, 99.5, 90.0], "volume_per_cation_site_A3": 35.48, "by_element": {"Sr": {"coordination": 5.8, "bond_A": 2.394, "bader_charge_e": 1.59}, "Zr": {"coordination": 6.6, "bond_A": 2.137, "bader_charge_e": 2.68}, "O": {"coordination": 3.4, "bond_A": 2.141, "bader_charge_e": -1.34}}, "mean_stress_in_the_plane_GPa": -0.3}, "r²SCAN": {"a_b_c_A": [5.403, 5.179, 5.182], "angles_deg": [90.2, 99.5, 90.0]}, "PBEsol": {"a_b_c_A": [5.372, 5.157, 5.162], "angles_deg": [90.2, 99.8, 90.0]}, "LDA": {"a_b_c_A": [5.327, 5.122, 5.124], "angles_deg": [90.2, 99.8, 90.0]}, "gap_eV": {"r²SCAN+rVV10": 4.14, "r²SCAN": 4.18, "PBEsol": 3.66, "LDA": 3.61, "HSE06": 5.22}, "last_filled_and_first_empty_levels'_shifts_from_the_polar_phase_eV": {"HSE06": [0.04, 0.27]}, "lowest_sites_found": [{"what": "anion vacancy", "bonded_sites": ["Sr", "Zr", "Zr"], "nearest_dopant_A": 2.1}]}, "antipolar orthorhombic (Pbca)": {"search": "PET-MAD relaxed 18 starts, of which 18 kept this phase, and r²SCAN+rVV10 refined 1.", "r²SCAN+rVV10": {"a_b_c_A": [5.387, 5.167, 4.968], "angles_deg": [89.9, 89.8, 90.0], "volume_per_cation_site_A3": 34.57, "by_element": {"Sr": {"coordination": 6.3, "bond_A": 2.482, "bader_charge_e": 1.61}, "Zr": {"coordination": 6.6, "bond_A": 2.155, "bader_charge_e": 2.68}, "O": {"coordination": 3.3, "bond_A": 2.155, "bader_charge_e": -1.35}}, "mean_stress_in_the_plane_GPa": 5.9}, "r²SCAN": {"a_b_c_A": [5.403, 5.179, 4.982], "angles_deg": [89.9, 89.8, 90.0]}, "PBEsol": {"a_b_c_A": [5.372, 5.157, 4.957], "angles_deg": [89.9, 89.8, 90.0]}, "LDA": {"a_b_c_A": [5.327, 5.122, 4.916], "angles_deg": [89.9, 89.8, 90.0]}, "gap_eV": {"r²SCAN+rVV10": 4.22, "r²SCAN": 4.21, "PBEsol": 3.68, "LDA": 3.7, "HSE06": 5.31}, "last_filled_and_first_empty_levels'_shifts_from_the_polar_phase_eV": {"HSE06": [-0.1, 0.22]}, "lowest_sites_found": [{"what": "anion vacancy", "bonded_sites": ["Sr", "Zr", "Zr"], "nearest_dopant_A": 2.0}]}, "tetragonal (P4₂/nmc)": {"search": "PET-MAD relaxed 1 start, of which 0 kept this phase, and r²SCAN+rVV10 refined 1.", "not_found": "In r²SCAN+rVV10 it relaxed to a structure nearer to the monoclinic phase. It ended 0.12 Å rms from the pure monoclinic phase, with 0 atoms over 0.7 Å from its sites, and 15% of the way to the tetragonal phase. That end lies at -41.7 meV per formula unit from the polar phase."}, "best-oriented polar": {"search": "PET-MAD relaxed 18 starts, of which 18 kept this phase, and r²SCAN+rVV10 refined 2.", "r²SCAN+rVV10": {"a_b_c_A": [5.387, 5.167, 5.01], "volume_per_cation_site_A3": 34.86, "by_element": {"Sr": {"coordination": 6.3, "bond_A": 2.457, "bader_charge_e": 1.6}, "Zr": {"coordination": 6.5, "bond_A": 2.149, "bader_charge_e": 2.69}, "O": {"coordination": 3.3, "bond_A": 2.151, "bader_charge_e": -1.35}}, "mean_stress_in_the_plane_GPa": 5.4}, "r²SCAN": {"a_b_c_A": [5.403, 5.179, 5.025]}, "PBEsol": {"a_b_c_A": [5.372, 5.157, 4.997]}, "LDA": {"a_b_c_A": [5.327, 5.122, 4.956]}, "gap_eV": {"r²SCAN+rVV10": 3.98, "r²SCAN": 4.02, "PBEsol": 3.54, "LDA": 3.51, "HSE06": 5.09}, "last_filled_and_first_empty_levels'_shifts_from_the_polar_phase_eV": {"HSE06": [-0.02, 0.08]}}, "non-polar orthorhombic (Pbcn)": {"not_found": "It wasn't found without stress, so it wasn't tried as a film."}}, "r²SCAN+rVV10_structure_of_the_polar_phase": {"cell_A": [[10.774, 0.0, 0.0], [0.0, 10.334, 0.0], [0.013, -0.006, 10.094]], "fractional_positions": {"Sr": "0.0017 0.9935 0.9971", "Zr": "0.0164 0.0086 0.5009; 0.9867 0.2409 0.2467; 0.9869 0.2447 0.7528; 0.0169 0.5112 0.0045; 0.0181 0.5015 0.4961; 0.9865 0.7409 0.2552; 0.9915 0.7316 0.7303; 0.2329 0.0083 0.2506; 0.2363 0.0090 0.7512; 0.2610 0.2402 0.9978; 0.2652 0.2409 0.4999; 0.2373 0.5083 0.2492; 0.2364 0.5063 0.7521; 0.2695 0.7453 0.0018; 0.2701 0.7459 0.5011; 0.5146 0.0109 0.9998; 0.5171 0.0101 0.4986; 0.4830 0.2434 0.2490; 0.4854 0.2433 0.7490; 0.5107 0.5044 0.0011; 0.5154 0.5069 0.5022; 0.4855 0.7436 0.2516; 0.4870 0.7443 0.7496; 0.7373 0.0136 0.2451; 0.7368 0.0119 0.7456; 0.7627 0.2470 0.0015; 0.7681 0.2436 0.5000; 0.7352 0.5054 0.2543; 0.7365 0.5095 0.7525; 0.7472 0.7392 0.0111; 0.7639 0.7458 0.5014", "O": "0.1404 0.1464 0.1304; 0.1114 0.1413 0.3761; 0.1399 0.1381 0.6218; 0.1225 0.1576 0.8686; 0.0686 0.4102 0.1770; 0.1838 0.4053 0.4252; 0.0707 0.4080 0.6741; 0.1844 0.4141 0.9295; 0.1410 0.6428 0.1245; 0.1124 0.6380 0.3753; 0.1402 0.6416 0.6233; 0.1050 0.6458 0.8738; 0.0789 0.8989 0.2012; 0.1871 0.9112 0.4394; 0.0645 0.9091 0.6887; 0.1946 0.9006 0.9205; 0.3882 0.1088 0.1236; 0.3628 0.1106 0.3749; 0.3910 0.1109 0.6241; 0.3642 0.1083 0.8745; 0.3199 0.3455 0.1758; 0.4334 0.3440 0.4273; 0.3190 0.3445 0.6764; 0.4315 0.3431 0.9245; 0.3903 0.6093 0.1267; 0.3620 0.6111 0.3753; 0.3908 0.6101 0.6256; 0.3600 0.6119 0.8749; 0.3258 0.8459 0.1767; 0.4352 0.8455 0.4259; 0.3228 0.8443 0.6765; 0.4430 0.8429 0.9270; 0.6336 0.1431 0.1225; 0.6134 0.1404 0.3716; 0.6393 0.1440 0.6220; 0.6086 0.1396 0.8728; 0.5688 0.4050 0.1755; 0.6820 0.4062 0.4271; 0.5705 0.4099 0.6796; 0.6830 0.4136 0.9277; 0.6340 0.6382 0.1322; 0.6100 0.6416 0.3802; 0.6419 0.6428 0.6300; 0.6071 0.6405 0.8799; 0.5791 0.9009 0.1684; 0.6853 0.9069 0.4216; 0.5726 0.9077 0.6735; 0.7021 0.9098 0.9233; 0.8744 0.1233 0.1307; 0.8646 0.1066 0.3772; 0.8911 0.1124 0.6245; 0.8521 0.1277 0.8667; 0.8208 0.3520 0.1743; 0.9322 0.3432 0.4225; 0.8184 0.3487 0.6721; 0.9291 0.3584 0.9205; 0.8852 0.6133 0.1222; 0.8588 0.6119 0.3744; 0.8896 0.6035 0.6211; 0.8600 0.6476 0.8719; 0.8323 0.8537 0.1595; 0.9349 0.8389 0.4337; 0.8247 0.8463 0.6777"}}, "run_times": ["one phase's search with PET-MAD, and its r²SCAN+rVV10 relaxations in our DFT code, 5 runs (95 atoms): 446 to 1,224 s each on 4 vCPUs (AMD EPYC).", "one phase's search with PET-MAD, and its r²SCAN+rVV10 relaxations in our DFT code, 5 runs (95 atoms): 501 to 1,736 s each on 8 vCPUs (AMD EPYC, Intel Xeon).", "tighter r²SCAN+rVV10 relaxations of the phases in our DFT code, 5 runs (95 atoms): 89 to 183 s each on 8 vCPUs (AMD EPYC, Intel Xeon).", "one phase's r²SCAN+rVV10 relaxations in our DFT code as a clamped film, with starts and steps from PET-MAD, 5 runs (95 atoms): 148 to 420 s each on 8 vCPUs (AMD EPYC, Intel Xeon).", "r²SCAN+rVV10 single points in our DFT code, with a search for lower electronic states and Bader charges (95 atoms): 4,776 s on 8 vCPUs (Intel Xeon).", "the phases, bands and saddle relaxed again in r²SCAN, in our DFT code, with steps from PET-MAD (95 atoms): 8,320 s on 8 vCPUs (Intel Xeon).", "tighter r²SCAN relaxations of the phases in our DFT code (95 atoms): 317 s on 8 vCPUs (Intel Xeon).", "r²SCAN single points in our DFT code, with a search for lower electronic states (95 atoms): 1,455 s on 8 vCPUs (Intel Xeon).", "the phases, bands and saddle relaxed again in PBEsol, in our DFT code, with steps from PET-MAD (95 atoms): 7,017 s on 8 vCPUs (Intel Xeon).", "tighter PBEsol relaxations of the phases in our DFT code (95 atoms): 468 s on 8 vCPUs (Intel Xeon).", "PBEsol single points in our DFT code, with a search for lower electronic states (95 atoms): 493 s on 8 vCPUs (Intel Xeon).", "the phases, bands and saddle relaxed again in LDA, in our DFT code, with steps from PET-MAD (95 atoms): 4,266 s on 8 vCPUs (Intel Xeon).", "tighter LDA relaxations of the phases in our DFT code (95 atoms): 254 s on 8 vCPUs (Intel Xeon).", "LDA single points in our DFT code, with a search for lower electronic states (95 atoms): 324 s on 8 vCPUs (Intel Xeon).", "HSE06 single points in our DFT code, with a search for lower electronic states (95 atoms): 2,752 s on 16 vCPUs (Intel Xeon).", "HSE06 single points in our DFT code, with a search for lower electronic states, 2 runs (95 atoms): 12 to 39 s each on one H100."]}